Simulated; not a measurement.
{"formula": "V3GaN", "space_group": "Cmcm", "property": "magnetic ordering temperature, exchange couplings and magnons", "method": {"name": "r²SCAN linear response, with a classical Monte Carlo", "program": "The DFT code and UppASD 6.0.2"}, "notes": ["The spins are turned slightly, with all the electrons free to relax, and the energy is mapped on E = −Σ J e·e over pairs of unit vectors, so a positive J favours parallel spins.", "The Curie–Weiss temperature is much rougher than an ordering temperature, and can have the wrong sign where couplings compete.", "A coupling's neighbours are the number of such pairs that an atom of its first site has, on average.", "An element's sites are numbered as they come in the structure."], "caution": "Some of these results are doubtful; see the notes after them.", "values": {"neel_temperature_K": 119, "mean_field_temperature_K": 184, "curie_weiss_temperature_K": -345, "model_keeps_the_order": true, "magnon_bandwidth_meV": 276, "fastest_magnon_speed_km_per_s": 87, "mean_spins_with_what_they_induce_μB": {"V1": 0.4, "V2": 0.61}, "chief_couplings": [{"pair": "V2–V2", "distance_Å": 2.67, "neighbours": 1, "spins": "opposed", "J_meV": 2.2}, {"pair": "V2–V2", "distance_Å": 2.97, "neighbours": 2, "spins": "parallel", "J_meV": 2.4}, {"pair": "V2–V2", "distance_Å": 3.01, "neighbours": 2, "spins": "opposed", "J_meV": -7.4}, {"pair": "V2–V2", "distance_Å": 3.19, "neighbours": 1, "spins": "parallel", "J_meV": -18.0}, {"pair": "V2–V2", "distance_Å": 3.99, "neighbours": 2, "spins": "opposed", "J_meV": -8.9}, {"pair": "V2–V2", "distance_Å": 4.64, "neighbours": 1, "spins": "parallel", "J_meV": 5.4}, {"pair": "V1–V2", "distance_Å": 2.71, "neighbours": 4, "spins": "opposed", "J_meV": -8.3}, {"pair": "V1–V2", "distance_Å": 2.92, "neighbours": 4, "spins": "parallel", "J_meV": -5.0}, {"pair": "V1–V1", "distance_Å": 2.97, "neighbours": 2, "spins": "parallel", "J_meV": 2.2}, {"pair": "V1–V1", "distance_Å": 3.97, "neighbours": 2, "spins": "opposed", "J_meV": -5.0}]}, "structure": {"cell": {"a": 2.972, "b": 10.167, "c": 7.837}, "sites": [["V", "4c", 0, 0.0326, 0.25], ["V", "8f", 0, 0.3738, 0.0463], ["Ga", "4c", 0, 0.741, 0.25], ["N", "4a", 0, 0, 0]], "relaxed_in": "r²SCAN", "starting_structure": "a calculated one from the Materials Project"}, "ground_state": {"method": "r²SCAN", "program": "dft", "energy_above_hull_meV_per_atom": 4, "magnetic_order": "antiferromagnetic", "kind_of_order_is_decided_in_this_method": false}, "notes_on_the_results": {"notes": ["The state that began with all its spins parallel has lost its moments, and lies 3.8 meV per spin above this order in r²SCAN, which is far less than parallel spins do in the model. So its spins don't follow the model, and none of these values can be relied on.", "In this calculation it is a metal.", "All of one atom's couplings add up to: V1 +35.7, V2 +51.3 meV. In such a sum each counts as positive where it favours this order. The model fades them out between 12 and 24 Å, and each sum is of the faded ones, though the chief couplings are given whole. Couplings that aren't listed change these sums markedly. In the model, parallel spins lie 68 meV per spin above this order, with the structure held.", "In the model this order is stable against every small turn, so no spiral, canting or other order lies lower.", "Moments this small change their size as they turn, which the model leaves out, so the temperatures may be wrong by a factor of two or more. Couplings that oppose this order cancel 53% of those that favour it. The Monte Carlo's figure is sensitive to errors in that share.", "The magnons are from linear spin-wave theory without anisotropy. The long waves' speed in the slowest direction couldn't be settled. The higher magnons would be broadened by the electrons' spin flips. The model holds these small moments at a fixed size, so its magnons may be far off.", "The response is on a k-mesh of 864 points, with a smearing of 0.1 eV.", "A metal's distant couplings converge slowly. In our test on 142 metals of up to 16 atoms, by the force theorem, a k-mesh 1.5 times as fine, with the couplings faded out by 36 Å, changed the mean-field temperature by a median 1%. It changed those stiffnesses and magnon speeds that we would give as values by a median 3%, and one in ten by over 14%, and it reversed the order's stability against small turns in 9 of the metals.", "The remaining notes are on the crystal's structure and ground state.", "The magnetic order is undecided, since the lowest states are too close to rank with confidence. DFT often gives a metal weak moments that the real one lacks, so this one's may not be real."]}, "run_times": {"this_property": ["r²SCAN single point (10 atoms, 144 k-points, spin-polarised, light settings): 45 s on 4 vCPUs (AMD EPYC).", "r²SCAN single point with exchange couplings (10 atoms, 864 k-points, spin-polarised): 21 min on 16 vCPUs (Intel Xeon).", "UppASD, classical Heisenberg Monte Carlo temperature scan with the model's ground state and spin waves (6 spins and 8,830 couplings per cell, supercells of some thousands of spins): 8.4 min on 4 vCPUs (AMD EPYC).", "Together these used 6.3 vCPU-hours."]}}